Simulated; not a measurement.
{"material": "amorphous SiO₂/largely crystalline HfO₂ with an oxide layer of 75% Rb and 25% Ta", "family": "dipole layers between amorphous silica and largely crystalline hafnia", "design": {"dopant": "Ta", "codopant": "Rb", "share": 75}, "added_cations_1e14_per_cm2": {"Rb": 5.44, "Ta": 1.81}, "method": "Learned potentials made this structure. NEP89 quenched the two films, and PET-MAD relaxed them, and then, with every mass set to 25 u, melted the middle of the stack at 5000 K, held it at 3200 K for 4.5 ps, cooled it to 1400 K in 9 ps and then to 100 K, and relaxed it. r²SCAN at 500 eV (PAW, Γ point, dipole correction) then relaxed it for up to 12 steps, towards 0.12 eV/Å. Atoms tagged 0 stayed where the potentials put them, and those tagged 2 moved as one body. The undoped stacks' and crystalline oxides' values were calculated beforehand in the DFT code, with the same PAW files. A threshold shift is the vacuum step of a blank, which is the same stack with a layer of HfO₂, less this stack's.", "check_against_measurements": "This method missed its check: for six elements, differences between mean shifts were 0.32 V off, where 0.25 was allowed and predicting no change gives 0.44. That supports a large change's direction, and not its size. The other quantities are unchecked. No measured shift was compared for Rb.", "limits": "There is no silicon channel, gate metal or fixed charge, and the layer was put at the interface by hand. The potentials have no explicit long-range electrostatics. PET-MAD's energies favour large dipoles more than r²SCAN's do, so it probably exaggerates differences between layers. The slab's free faces can set its gap. The melt's height is fixed by an assumed volume for each oxide, which the added thickness mostly repeats.", "note": "This is one small glass. Its step scatters from glass to glass by 0.6 to 1.2 V, depending on the layer, so only the mean of many is a prediction. A state's shares are as the DFT code divides it among the atoms, and another division would give other shares.", "zero_of_the_shifts": "The blank only adds HfO₂ to HfO₂, which should shift nothing, yet its vacuum step lies 0.26 ± 0.05 V from that of the stack with no layer, for an unknown cause. So the zero of these shifts is unsure by about that much, and those from the blank were mostly more negative than the measured ones.", "threshold_shift_of_all_cells_V": {"mean": -1.514, "standard_error": 0.102, "cells": 122, "mean_from_the_stack_with_no_layer": -1.242}, "r2SCAN": {"vacuum_step_hafnia_less_silica_eV": 0.256, "slab_gap_eV": 2.76, "highest_filled_state_shares": {"O": 0.92, "Si": 0.0, "Hf": 0.06, "Ta": 0.0, "Rb": 0.02}, "lowest_empty_state_shares": {"O": 0.35, "Si": 0.05, "Hf": 0.0, "Ta": 0.59, "Rb": 0.01}, "threshold_shift_V": -1.883, "largest_force_left_eV_per_angstrom": 0.1, "dopants": {"Rb": {"effective_coordination_number": 5.4, "oxygen_bond_angstrom": 2.937, "share_of_its_oxygens_on_Si": 0.65, "share_of_its_oxygens_on_Hf": 0.39}, "Ta": {"effective_coordination_number": 5.22, "oxygen_bond_angstrom": 1.955, "share_of_its_oxygens_on_Si": 0.64, "share_of_its_oxygens_on_Hf": 0.27}}, "Si_O_Si_bridges": 44, "oxygens_on_one_Si": 9, "O_O_bonds": 0}, "structure_from_the_learned_potentials": {"cell_angstrom": [10.5, 10.5, 30.0], "elements": "O O O Si O Si Si Si O O O O O O Si O Si Si O O O O O O Si O Si O O Si Si Si O Si O O O Si Si O O O O O O O O Si O O O Si O Si O O O O O O Si O Si O Si O Si O Si O Si O O O O O O O Hf O O O O O O Hf Hf Hf O Hf O Hf O O Hf O O O O O O O O O O Hf O O Hf O O O O Hf O Hf Hf O O O O Hf O Hf O O Hf O O O Hf Hf O O Hf Hf Hf Hf O Hf Hf O O Hf Ta Rb Rb O O Ta O O Rb Rb O O O Rb Rb O", "tags": "1010001111111110011110001100010101011111001110111010111000000010011100001121121121221222111112221212112112221122111122222121122111112122222122211111111111111111", "positions_angstrom": [[9.904, 7.814, 16.868], [4.009, 0.845, 6.031], [9.873, 9.934, 12.757], [4.506, 9.771, 6.146], [3.148, 3.468, 6.498], [2.521, 4.906, 7.095], [2.781, 5.013, 9.973], [8.795, 3.001, 9.506], [4.597, 10.015, 12.344], [0.683, 8.877, 14.658], [8.943, 2.829, 14.749], [2.03, 7.845, 16.531], [1.408, 5.707, 10.41], [7.208, 9.691, 12.471], [3.033, 10.089, 11.814], [4.399, 2.02, 8.391], [7.486, 9.611, 6.337], [3.852, 2.148, 10.001], [8.492, 1.593, 12.437], [2.782, 3.39, 10.193], [8.243, 0.294, 14.657], [7.993, 0.663, 6.196], [10.472, 0.589, 6.581], [8.596, 8.468, 5.923], [5.872, 9.297, 11.658], [5.71, 7.649, 11.655], [9.773, 7.464, 6.479], [3.448, 8.718, 5.435], [9.188, 4.302, 8.608], [0.649, 10.198, 13.742], [3.411, 1.947, 7.094], [0.608, 7.703, 15.796], [0.634, 7.739, 5.59], [9.346, 1.347, 15.361], [2.069, 1.305, 7.752], [2.584, 8.532, 11.669], [1.088, 6.711, 12.591], [8.429, 0.115, 13.016], [1.474, 7.346, 11.044], [7.228, 2.998, 9.834], [2.666, 6.396, 6.387], [0.243, 10.16, 8.976], [10.486, 8.106, 10.71], [5.044, 2.692, 11.02], [3.798, 9.399, 14.882], [9.349, 5.873, 6.406], [5.933, 9.78, 10.111], [0.177, 5.692, 13.465], [1.948, 7.903, 9.44], [8.902, 1.745, 8.474], [3.199, 0.745, 10.605], [9.834, 4.478, 7.12], [3.831, 5.991, 10.821], [6.356, 3.664, 11.0], [9.558, 3.304, 10.919], [1.863, 9.152, 7.275], [10.144, 7.732, 8.056], [6.03, 9.548, 5.564], [9.42, 3.087, 6.315], [0.948, 4.583, 7.269], [9.185, 1.55, 6.874], [3.348, 5.159, 8.452], [5.296, 6.589, 10.459], [7.209, 9.273, 7.9], [2.166, 7.961, 6.161], [4.83, 7.962, 17.108], [0.48, 8.538, 9.204], [7.156, 3.82, 12.4], [1.078, 0.036, 7.636], [4.611, 9.432, 7.744], [5.838, 8.989, 8.698], [5.655, 7.423, 9.087], [9.394, 1.069, 16.929], [4.597, 4.285, 16.941], [1.704, 4.325, 24.513], [0.548, 0.886, 20.819], [5.923, 6.086, 18.897], [4.143, 0.816, 24.563], [9.896, 1.059, 18.962], [8.391, 4.368, 20.856], [1.739, 2.579, 22.556], [0.306, 0.988, 14.689], [1.703, 0.825, 24.509], [6.956, 7.82, 24.514], [0.634, 2.708, 18.877], [5.581, 4.32, 23.04], [0.332, 4.322, 23.037], [8.249, 6.068, 24.137], [0.622, 4.302, 20.966], [7.152, 2.618, 20.397], [3.305, 2.564, 18.786], [2.077, 6.034, 20.437], [3.079, 0.73, 20.518], [4.146, 4.318, 24.564], [5.58, 0.818, 23.041], [9.393, 0.821, 24.565], [3.102, 7.837, 20.729], [1.741, 9.57, 22.555], [0.25, 9.622, 18.91], [9.396, 4.32, 24.563], [8.303, 0.618, 20.096], [0.544, 7.786, 20.796], [9.712, 2.573, 22.747], [5.754, 9.595, 19.02], [8.665, 5.914, 18.821], [8.247, 9.568, 24.139], [9.717, 9.573, 22.75], [4.464, 2.568, 22.75], [7.045, 9.604, 20.501], [3.389, 6.099, 18.871], [6.991, 6.071, 22.554], [9.715, 6.071, 22.744], [5.88, 7.764, 20.92], [4.556, 4.313, 18.83], [8.292, 8.083, 19.964], [9.814, 4.336, 19.446], [8.246, 2.57, 24.14], [4.465, 9.567, 22.747], [6.992, 9.565, 22.556], [6.955, 4.322, 24.51], [1.705, 7.819, 24.507], [4.516, 0.902, 19.038], [1.742, 6.067, 22.551], [9.992, 7.613, 18.941], [0.679, 5.926, 18.917], [4.466, 6.068, 22.747], [0.33, 0.824, 23.04], [5.904, 4.312, 20.812], [3.118, 4.292, 20.609], [5.852, 2.49, 18.878], [1.836, 9.538, 20.363], [2.043, 2.569, 20.408], [9.397, 7.818, 24.56], [8.606, 2.79, 18.906], [0.332, 7.819, 23.035], [5.584, 7.818, 23.04], [2.996, 6.067, 24.136], [2.995, 2.57, 24.138], [4.145, 7.817, 24.564], [7.219, 6.055, 20.382], [2.997, 9.567, 24.138], [6.989, 2.569, 22.557], [6.952, 0.819, 24.51], [4.557, 7.72, 19.237], [3.526, 9.168, 16.646], [8.644, 6.348, 10.397], [1.91, 3.735, 16.462], [9.072, 5.502, 13.093], [4.237, 0.439, 17.076], [9.089, 3.455, 12.833], [6.151, 5.217, 10.484], [1.977, 0.167, 12.916], [4.928, 1.481, 14.676], [7.306, 9.078, 16.672], [5.855, 0.883, 20.927], [0.454, 4.067, 13.313], [3.093, 9.321, 18.732], [3.693, 6.846, 13.969], [7.243, 4.841, 16.488], [0.45, 6.238, 15.0]]}, "structure_after_r2SCAN": {"cell_angstrom": [10.5, 10.5, 30.0], "elements": "O O O Si O Si Si Si O O O O O O Si O Si Si O O O O O O Si O Si O O Si Si Si O Si O O O Si Si O O O O O O O O Si O O O Si O Si O O O O O O Si O Si O Si O Si O Si O Si O O O O O O O Hf O O O O O O Hf Hf Hf O Hf O Hf O O Hf O O O O O O O O O O Hf O O Hf O O O O Hf O Hf Hf O O O O Hf O Hf O O Hf O O O Hf Hf O O Hf Hf Hf Hf O Hf Hf O O Hf Ta Rb Rb O O Ta O O Rb Rb O O O Rb Rb O", "tags": "1010001111111110011110001100010101011111001110111010111000000010011100001121121121221222111112221212112112221122111122222121122111112122222122211111111111111111", "positions_angstrom": [[9.822, 7.779, 16.664], [4.009, 0.845, 6.031], [9.858, 10.012, 12.562], [4.506, 9.771, 6.146], [3.148, 3.468, 6.498], [2.521, 4.906, 7.095], [2.776, 4.992, 9.966], [8.805, 2.998, 9.503], [4.608, 10.026, 12.324], [0.557, 8.818, 14.444], [8.971, 2.801, 14.673], [1.963, 7.878, 16.395], [1.395, 5.688, 10.344], [7.223, 9.662, 12.39], [3.053, 10.066, 11.775], [4.399, 2.02, 8.391], [7.486, 9.611, 6.337], [3.877, 2.137, 10.003], [8.382, 1.631, 12.333], [2.8, 3.375, 10.19], [8.255, 0.277, 14.523], [7.993, 0.663, 6.196], [10.472, 0.589, 6.581], [8.596, 8.468, 5.923], [5.858, 9.294, 11.636], [5.695, 7.647, 11.642], [9.773, 7.464, 6.479], [3.448, 8.718, 5.435], [9.188, 4.302, 8.608], [0.617, 10.179, 13.592], [3.411, 1.947, 7.094], [0.564, 7.706, 15.639], [0.634, 7.739, 5.59], [9.358, 1.295, 15.246], [2.069, 1.305, 7.752], [2.641, 8.504, 11.592], [1.18, 6.659, 12.53], [8.412, 0.143, 12.89], [1.524, 7.319, 10.999], [7.236, 3.036, 9.81], [2.666, 6.396, 6.387], [0.243, 10.16, 8.976], [10.527, 8.081, 10.7], [5.066, 2.695, 11.016], [3.528, 9.419, 14.659], [9.349, 5.873, 6.406], [5.916, 9.79, 10.092], [0.215, 5.665, 13.375], [1.96, 7.882, 9.385], [8.902, 1.745, 8.474], [3.242, 0.729, 10.565], [9.834, 4.478, 7.12], [3.804, 5.996, 10.813], [6.367, 3.681, 10.989], [9.608, 3.27, 10.885], [1.863, 9.152, 7.275], [10.144, 7.732, 8.056], [6.03, 9.548, 5.564], [9.42, 3.087, 6.315], [0.948, 4.583, 7.269], [9.185, 1.55, 6.874], [3.348, 5.159, 8.452], [5.272, 6.59, 10.454], [7.209, 9.273, 7.9], [2.166, 7.961, 6.161], [4.818, 7.884, 16.76], [0.493, 8.534, 9.203], [7.175, 3.882, 12.376], [1.078, 0.036, 7.636], [4.611, 9.432, 7.744], [5.838, 8.989, 8.698], [5.655, 7.423, 9.087], [9.395, 0.944, 16.784], [4.676, 4.189, 16.667], [1.769, 4.236, 24.252], [0.616, 0.802, 20.577], [5.979, 6.015, 18.613], [4.208, 0.727, 24.302], [9.96, 0.962, 18.782], [8.445, 4.276, 20.629], [1.804, 2.489, 22.296], [0.31, 0.96, 14.557], [1.768, 0.736, 24.249], [7.02, 7.73, 24.253], [0.694, 2.617, 18.638], [5.645, 4.23, 22.779], [0.397, 4.233, 22.777], [8.313, 5.979, 23.877], [0.697, 4.223, 20.706], [7.218, 2.521, 20.148], [3.377, 2.468, 18.533], [2.131, 5.943, 20.169], [3.138, 0.645, 20.282], [4.21, 4.229, 24.303], [5.645, 0.728, 22.78], [9.458, 0.732, 24.305], [3.172, 7.749, 20.437], [1.806, 9.481, 22.295], [0.309, 9.532, 18.688], [9.461, 4.231, 24.302], [8.351, 0.525, 19.882], [0.615, 7.682, 20.537], [9.776, 2.484, 22.487], [5.804, 9.481, 18.759], [8.709, 5.824, 18.602], [8.312, 9.479, 23.878], [9.782, 9.484, 22.489], [4.528, 2.479, 22.489], [7.088, 9.504, 20.254], [3.436, 5.996, 18.581], [7.055, 5.981, 22.294], [9.78, 5.981, 22.484], [5.929, 7.663, 20.647], [4.629, 4.21, 18.575], [8.348, 8.013, 19.72], [9.856, 4.246, 19.224], [8.31, 2.481, 23.88], [4.53, 9.478, 22.487], [7.056, 9.475, 22.296], [7.02, 4.233, 24.25], [1.77, 7.73, 24.246], [4.59, 0.814, 18.823], [1.806, 5.978, 22.29], [10.032, 7.533, 18.721], [0.724, 5.832, 18.644], [4.53, 5.979, 22.487], [0.394, 0.734, 22.779], [5.96, 4.235, 20.518], [3.189, 4.209, 20.327], [5.927, 2.397, 18.622], [1.895, 9.455, 20.121], [2.109, 2.486, 20.158], [9.462, 7.729, 24.299], [8.673, 2.693, 18.692], [0.397, 7.73, 22.774], [5.648, 7.728, 22.78], [3.061, 5.978, 23.875], [3.06, 2.48, 23.878], [4.21, 7.728, 24.303], [7.256, 5.959, 20.132], [3.061, 9.477, 23.877], [7.054, 2.479, 22.297], [7.017, 0.73, 24.25], [4.611, 7.621, 18.946], [3.531, 9.163, 16.438], [8.608, 6.393, 10.389], [1.903, 4.007, 16.4], [9.114, 5.508, 12.994], [4.382, 0.357, 16.845], [9.099, 3.445, 12.784], [6.12, 5.221, 10.459], [1.927, 0.165, 12.764], [4.828, 1.72, 14.631], [7.316, 9.083, 16.464], [5.9, 0.788, 20.653], [0.468, 4.038, 13.238], [3.14, 9.278, 18.479], [3.748, 6.745, 14.019], [7.291, 4.972, 16.243], [0.472, 6.201, 14.906]]}, "run_times": ["melt and quench of 2 cells with the learned potential PET-MAD, 64 runs (160 atoms): 2,483 to 6,581 s each on 4 vCPUs (AMD EPYC, Intel Xeon).", "r²SCAN relaxation, 122 runs (160 atoms): 119 to 1,539 s each on 16 vCPUs (AMD EPYC, Intel Xeon).", "HSE06 single point, 3 runs (160 atoms): 380 to 467 s each on 16 vCPUs (AMD EPYC)."]}